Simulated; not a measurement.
{"formula": "Cs2AgBr2F2", "space_group": "Cmce", "property": "refractive index and optical absorption", "method": {"name": "r²SCAN+rVV10 by independent particles, moved to HSE06's gap, without excitons, local fields, phonons or spin–orbit coupling", "program": "dft", "known_error": "We have no test on magnets, and in our tests on 54 other crystals with direct gaps over 1.2 eV, it missed the refractive index measured below the gap by 3% on average."}, "notes": ["The onsets share the error of HSE06's gap. We have no test on such magnets, and in our tests on 44 magnetic insulators of 3d metals HSE06 missed the measured gap by 0.7 eV on average.", "The remaining notes are on the crystal's structure and ground state.", "Without a U, the gap in r²SCAN+rVV10 of a compound with moments on an open d shell can be several times too narrow.", "r²SCAN+rVV10 can choose the wrong magnetic order, or give one to a crystal that really has none."], "caution": "Some of these results are doubtful; see the notes after them.", "structure": {"cell": {"a": 16.226, "b": 6.972, "c": 6.972}, "sites": [["Cs", "8d", 0.3839, 0, 0], ["Ag", "4a", 0, 0, 0], ["Br", "8d", 0.1604, 0, 0], ["F", "8f", 0, 0.2142, 0.214]], "relaxed_in": "r²SCAN+rVV10", "starting_structure": "a calculated one, made by putting other elements into a structure from the Materials Project or the Crystallography Open Database and relaxing it with the learned potential PET-OMat"}, "values": {"refractive_index_at_long_wavelengths": 1.84, "electronic_permittivity": 3.38, "refractive_index_at_589_nm": 1.83, "refractive_index_at_589_nm_by_polarisation": {"along a": 1.91, "along b": 1.8, "along c": 1.79}, "birefringence_at_long_wavelengths": 0.264, "birefringence_at_589_nm": 0.114, "abbe_number": null, "onset_of_direct_absorption_at_1_per_μm_eV": 1.96, "onset_above_band_gap_eV": 0.12, "onset_of_direct_absorption_at_10_per_μm_eV": 2.92, "direct_absorption_at_589_nm_per_μm": 1.2, "efficiency_of_an_ideal_solar_cell_0.5_μm_thick_by_direct_absorption_percent": 11.0}, "ground_state": {"method": "r²SCAN+rVV10", "program": "dft", "energy_above_hull_meV_per_atom": 24, "magnetic_order": "antiferromagnetic", "kind_of_order_is_decided_in_this_method": false}, "notes_on_the_results": {"notes": ["Every transition is moved up by 1.11 eV, which makes the least direct gap 1.89 eV, as in HSE06. The band gap in HSE06 is 1.83 eV, and without phonons nothing is absorbed between the two.", "The transition across r²SCAN+rVV10's least direct gap is forbidden or nearly so: its Kane energy 2|p|²/m is under 0.01 eV. No transition at that point up to 3.0 eV higher has a mean Kane energy of 1 eV.", "The polarisations' onsets lie close together: their spread, from where one reaches 1 per μm to where all do, is 0.02 eV.", "Up to 9 eV, the mean ε₂, smoothed by 0.1 eV, has 5 peaks, of which the lowest in energy and the most prominent are 0.40 at 2.0 eV, 5.7 at 3.4 eV, 1.1 at 4.6 eV and 1.3 at 5.2 eV.", "Light of 589 nm lies above the direct gap, so the index there is the real part of a complex one, which we haven't tested and which can change fast with the wavelength. The mean index rises by 0.0855 from 656 to 486 nm, for an Abbe number of 9.8, which doesn't count, since the crystal absorbs at or near those wavelengths.", "Sunlight (AM1.5G) offers 18.7 mA/cm² above the band gap of 1.83 eV, of which a film 500 nm thick on a mirror, with no reflection at its front, absorbs 7.9 by direct transitions. With only the radiative loss of a perfect absorber with that gap, a film's efficiency would be 11.0%. That is as uncertain as the absorption near the edge.", "The shift exceeds the gap that it corrects, so the strength of the absorption near the edge is uncertain. Where that absorption is strong, the index is uncertain too, even at long wavelengths. In a magnet one shift for all transitions is crude, and those within an ion's own shell, which colour many such crystals, are missing.", "The remaining notes are on the crystal's structure and ground state.", "The magnetic order is undecided, since the lowest states are too close to rank with confidence.", "The gap depends on the order: in r²SCAN+rVV10 and on the same k-points, another state, with a net moment of 1.0 μB per formula unit, has a gap that is 0.06 eV narrower."]}, "run_times": {"this_property": ["HSE06 single point with band energies (28 atoms, 12 k-points, bands at 8 k-points, spin-polarised): 86 s on 32 vCPUs (Intel Xeon).", "r²SCAN+rVV10 single point with independent-particle optics (28 atoms, 60 k-points, 30-point k-mesh for the optics, 270 bands, k·p interpolation between the k-points, spin-polarised): 3.4 min on 16 vCPUs (Intel Xeon).", "r²SCAN+rVV10 single point with independent-particle optics (28 atoms, 60 k-points, 1 k-point for the optics, 43 empty bands, spin-polarised): 1.8 min on 16 vCPUs (Intel Xeon).", "Together these used 2.1 vCPU-hours."]}}